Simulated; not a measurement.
{"property": "migration barrier of a dopant or an impurity", "host": "GeO2", "host_structure": "α-quartz", "guest": "Hf", "defect": "interstitial Hf", "charge": 2, "unpaired_electrons": 0, "choice_of_charge": "A rough first look in r²SCAN tried the charges +4, +3 and +2. This one was taken as the lowest of those over part of the gap. It needn't be the stable one at a given Fermi level.", "definition": "The highest point of the lowest path that was found on which the guest can travel without end in at least one direction, counted from the defect's lowest form (a form is a relaxed local minimum), at a fixed charge and spin. As for diffusion in equilibrium, the path needn't pass through that form, though a guest that starts there has to get out of it first. The guest may take a host atom's site while that atom stays beside it (within 3.3 Å for the lowest form, unless the path has a lower one, and about 4.7 Å on the way, or 0.3 Å more in the larger cell). It leaves out the energy to form the defect, and any trapping at others.", "method": "Plane-wave PAW DFT in our DFT code, on the host's r²SCAN lattice, with the supercell fixed and all atoms free. Forms were relaxed from many starts and joined by climbing-image elastic bands, in r²SCAN at 420 eV, in 72 sites with one mean-value k-point. The search then went on from its low forms and hops in 243 sites with the Γ point. In all it took 219 relaxations and 199 bands in r²SCAN. r²SCAN's barrier is from single points on the deciding structures, at 520 eV with one mean-value k-point. This spin's search had no spin polarisation, but single points showed that the saddle that is highest as a closed shell is lower once opposite spins may part. So the path's hops were relaxed again with spin polarisation and no net moment (broken symmetry), from the highest down, until the one that sets the barrier had been. Each kept its ends fixed, and began from the triplet's moments with those on one side reversed. Such a state mixes the singlet with higher spins, and the barrier has no spin projection. The HSE06 runs that are listed aren't used. A charged cell has a uniform background, and no correction, which would nearly cancel in a barrier. There is no zero-point, thermal, spin–orbit or added dispersion term.", "known_errors": "Against measured barriers of interstitials, r²SCAN missed 13 in covalent semiconductors, mostly silicon, by 0.11 eV on average (at worst 0.75 too low); 5 of H, Li and He in TiO₂, SnO₂ and In₂O₃ by 0.42 eV on average (at worst 1.15 too low); and 10 loosely measured ones, most in nitrides, by 0.43 eV on average (at worst 1.15 too low). HSE06 did about as well. None was of a halogen or in HfO₂, ZrO₂ or Al₂O₃, and a measured barrier can include trapping or be along a harder direction. The search can miss a lower form or path. A second one, with other random starts and twice the effort, moved 3 of 97 barriers by over 0.1 eV. VASP, on the same structures, came within 0.02 eV of 18 r²SCAN barriers of closed-shell defects in hosts with a gap, on average, and 0.11 at worst. None of those checks was of a broken-symmetry barrier, which needn't be nearer the truth than the closed shell's.", "doubts": ["Some of these results are doubtful; see the notes after them."], "migration_barrier_eV": {"r2SCAN": 2.1, "HSE06": null}, "r2SCAN_barrier_is_for_travel": "at least along [0 0 1], and perhaps in more directions, which were calculated only with closed shells", "why_null": {"HSE06": "HSE06 was run only as a closed shell, which in r²SCAN isn't the lowest electronic state at one or more of this path's saddles."}, "directions": null, "path": {"about": "Structures and energies here are r²SCAN's as relaxed, before the final single points, and energies count from form A. A letter stands for all of a form's copies by symmetry, and a hop may be taken either way. Up to five of the lowest forms are listed, with those on the path. Other atoms than those named may lie well off their sites. A hop with an expectation of S² was relaxed with spin polarisation, but for its ends, which keep the closed shell's structures, so that their energies are upper bounds. The forms and any other hops are closed shells. Apart from form A they may be too high for that reason, and so can't be ranked against the spin-polarised hops. The record's other entries that were calculated only with closed shells, such as its directions, are null.", "forms": {"A": {"r2SCAN_energy_eV": 0.0, "is": "Hf between the sites, with a displaced Ge atom 3.2 Å from it. Nearest to the guest are 5 O at 1.88 to 2.28 Å."}, "B": {"r2SCAN_energy_eV": 0.37, "is": "Hf between the sites. Nearest to the guest are 6 O at 1.88 to 2.33 Å."}, "C": {"r2SCAN_energy_eV": 0.37, "is": "Hf between the sites, with a displaced Ge atom 3.5 Å from it. Nearest to the guest are 5 O at 1.90 to 2.31 Å."}, "D": {"r2SCAN_energy_eV": 0.74, "is": "Hf 0.7 Å from a site of Ge, with a displaced Ge atom 3.1 Å from it. Nearest to the guest are 4 O at 1.90 to 2.19 Å."}, "E": {"r2SCAN_energy_eV": 0.92, "is": "Hf between the sites. Nearest to the guest are 6 O at 1.94 to 2.27 Å."}, "F": {"r2SCAN_energy_eV": 0.95, "is": "Hf between the sites. Nearest to the guest are 5 O at 1.90 to 2.16 Å."}, "G": {"r2SCAN_energy_eV": 1.04, "is": "Hf between the sites. Nearest to the guest are 5 O at 1.89 to 2.16 Å."}}, "hops": [{"hop": 1, "between": ["A", "G"], "largest_moves": "Ge by 1.4 Å", "r2SCAN_energies_along_it_eV": [0.0, 0.24, 1.26, 1.1, 1.04]}, {"hop": 2, "between": ["G", "C"], "largest_moves": "Ge by 1.5 Å and Hf by 1.0 Å", "r2SCAN_energies_along_it_eV": [1.04, 1.27, 1.7, 2.08, 1.58, 0.95, 0.47, 0.37], "is_the_highest": true, "its_moments_or_occupations_change_on_the_way": true, "expectation_of_S_squared_at_its_saddle": 0.46}, {"hop": 3, "between": ["A", "C"], "largest_moves": "Hf by 2.1 Å", "r2SCAN_energies_along_it_eV": [0.0, 0.09, 0.28, 0.71, 0.91, 0.97, 0.87, 0.7, 0.43, 0.37]}], "a_sequence_of_hops_that_repeats": [1, 2, 3], "at_the_highest_saddle": "Nearest to the guest are 3 O at 1.90 to 2.05 Å and 2 O at 2.26 Å."}, "r2SCAN_as_relaxed_by_sites_in_the_supercell_eV": {"243": 2.08}, "structures": {"about": "The cells are the host's r²SCAN ones. The atoms are those within 4.5 Å of the guest, in Å from it, as r²SCAN relaxed them. The saddle needn't lie beside the lowest form.", "space_group": "P3_121 (152)", "conventional_cell_ang": [[4.986, 0.0, 0.0], [-2.493, 4.318, 0.0], [0.0, 0.0, 5.677]], "supercell_ang": [[-7.48, 12.955, 0.0], [-7.48, -12.955, 0.0], [0.0, 8.637, 17.032]], "lowest_form": ["Hf 0.00 0.00 0.00", "O -0.87 -0.43 -1.61", "O -1.31 1.40 0.51", "O 1.21 1.56 -0.34", "O -1.08 -1.16 1.45", "O 0.93 -2.07 0.22", "O 1.80 0.54 2.00", "Ge -0.55 -2.82 0.95", "Ge 2.30 1.95 1.02", "Ge -0.28 3.15 -0.44", "O 1.89 -1.69 -2.32", "O -0.60 2.70 -2.18", "Ge -3.01 1.59 0.95", "Ge -2.01 -0.64 -2.92", "Ge -2.12 -0.66 2.89", "Ge 2.03 -2.86 -1.04", "O -1.39 -3.39 -0.43", "O -3.78 1.06 -0.50", "O -3.25 0.52 2.31", "O 1.96 0.84 -3.40", "Ge 2.91 -0.63 2.78", "O -0.49 2.45 3.22", "O 3.92 -0.09 -1.47", "Ge 3.00 -0.46 -2.91", "O -0.99 -0.15 4.09", "O 1.77 3.45 1.69", "O 1.90 -1.96 3.26", "O 3.95 -0.97 1.43", "O -3.08 -1.92 -2.37", "Ge -3.01 -3.00 -1.02", "O -3.79 -2.30 0.38", "O 3.91 2.08 0.44", "O -0.53 -3.71 2.40"], "highest_saddle": ["Hf 0.00 0.00 0.00", "O -0.68 0.42 -1.72", "O 1.57 -1.10 0.08", "O -1.03 -0.43 1.72", "O 1.35 1.79 -0.23", "O -1.07 -1.97 -0.32", "O -1.01 2.20 0.54", "Ge -1.43 -2.38 1.56", "Ge 0.16 3.21 -0.41", "Ge 2.43 -2.13 -1.04", "Ge -1.76 0.14 -3.05", "Ge -2.68 -2.09 -1.10", "O 2.28 1.36 2.40", "O 0.14 -2.78 2.26", "Ge 2.50 2.38 1.03", "Ge -1.93 0.25 3.10", "O 2.39 -1.23 -2.54", "Ge -2.74 2.41 0.98", "O -3.57 -1.48 0.30", "O -0.25 3.30 -2.12", "O -3.49 1.78 -0.44", "O -2.87 -1.11 -2.51", "O -2.97 1.46 2.43", "O 1.68 -3.66 -1.41", "O 2.32 -1.23 3.38", "O 1.49 3.85 1.31", "O 2.28 1.47 -3.38", "O -0.24 -2.79 -3.36", "O -0.76 0.61 4.32", "Ge 3.37 0.06 2.92", "Ge 3.34 0.16 -2.94", "O 4.21 0.57 -1.47"]}, "notes_on_the_results": {"doubts": ["The path was chosen, and its forms were relaxed, as closed shells. Only its highest hops were then relaxed with spin polarisation, so another path could be lower."]}, "warnings_in_any_run_including_those_set_aside": {"cutoff_below_recommended": "The cutoff of 420 eV is below the recommended 500 eV.", "changed_orbitals": "An atom's p, d or f electrons moved to other orbitals or atoms between two SCF runs.", "lost_moment": "An atom or the cell lost its initial magnetic moment.", "changed_spin": "The magnetic moment of an atom or the cell changed by 0.1 Bohr magnetons between two SCF runs.", "neb_end_point": "The first end point has a residual force of 0.627 eV/Å, so the barrier from this end point is underestimated.", "barrier_in_doubt": "The path is highest at an end point, so it has no barrier, to the accuracy of force_tolerance.", "excitonic_instability": "This calculation may have missed a lower-energy state that has a band gap or unpaired electrons.", "gap_may_close": "The band gap may be spurious or overestimated because this calculation uses exact exchange with too few k-points.", "neb_electronic_states": "The barrier may be based on energies from two different electronic states."}, "run_times": ["a first look at one charge, with several r²SCAN relaxations side by side, in our DFT code (73 atoms): 453 s on 16 vCPUs (AMD EPYC).", "a stretch of the search, which is many r²SCAN relaxations and elastic bands, in our DFT code, 7 runs (73 to 244 atoms): 3,859 to 7,510 s each on 16 vCPUs (AMD EPYC).", "r²SCAN single point, in our DFT code, 2 runs (73 atoms): 17 to 24 s each on 16 vCPUs (AMD EPYC).", "r²SCAN single point, at the higher cutoff and on the finer mesh, in our DFT code, 3 runs (244 atoms): 62 to 106 s each on 16 vCPUs (AMD EPYC).", "relaxations in r²SCAN and then in HSE06, in our DFT code (73 atoms): 82 s on 16 vCPUs (AMD EPYC).", "elastic bands in r²SCAN and then in HSE06, with their ends' relaxations, in our DFT code, 2 runs (73 atoms): 638 to 755 s each on 16 vCPUs (AMD EPYC).", "HSE06 single point, in our DFT code (73 atoms): 52 s on 16 vCPUs (AMD EPYC).", "r²SCAN single points that test a closed shell against spin-polarised states, in our DFT code (244 atoms): 283 s on 16 vCPUs (AMD EPYC).", "r²SCAN elastic band with opposite spins free to part, with its single points, in our DFT code (244 atoms): 2,860 s on 16 vCPUs (Intel Xeon).", "r²SCAN and HSE06 single points that test a closed shell against spin-polarised states, in our DFT code, 2 runs (73 atoms): 168 to 204 s each on 16 vCPUs (AMD EPYC)."]}